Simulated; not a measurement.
{"formula": "V6SnGe", "space_group": "Pm-3", "property": "orbital make-up of the electronic states", "method": {"name": "r²SCAN, with Löwdin's projections of the states", "program": "our DFT code", "known_error": "In our tests on 61 crystals, our DFT code and VASP agreed within 0.05 eV on a centre and 1 point on a share nine times in ten, but another choice of orbitals often changes a share by 10 to 60% of itself, and typically moves a centre by 0.1 eV, or by 0.3 for an early metal's d and 0.7 for a metal's p."}, "notes": ["Our DFT code projects the states on free atoms' orbitals, made orthogonal by Löwdin's method, and our own script averages over energy, so counts and shares are approximate.", "A shell's centre is the mean energy of the middle 80% of its filled states, over all its element's atoms, and its marks are the means around their 10% and 90% points. Its count includes its share of the bonds, so a formally empty shell has one too.", "Energies are from the Fermi level, and states are counted down to −17 eV. A shell may have gaps between its marks, so its centre is a mean and needn't be a level. Weight in a distant band can pull a mark far out, and the centre too.", "Densities of states are of both spins, and are converged to about 5%, except beside narrow peaks and in dips. Those at the Fermi level are averaged over about 0.1 eV, so beside a steep edge they take in its tail.", "The rest of the states lies in shells that aren't named, such as most elements' outer s, or in no orbital, as between the atoms. Most metals' empty p shells aren't projected on, so their neighbours' counts and shares take in part of that weight.", "These states are calculated without spin–orbit coupling, which would split Sn 5p."], "caution": "The crystal's structure or ground state is in some doubt; see the notes after the results.", "values": {"filled_shells": {"V 3d": {"electrons_per_atom": 4.0, "centre_eV": -1.41, "lower_mark_eV": -3.6, "upper_mark_eV": -0.2}, "Sn 5s": {"electrons_per_atom": 1.3, "centre_eV": -8.66, "lower_mark_eV": -9.3, "upper_mark_eV": -6.0}, "Sn 5p": {"electrons_per_atom": 3.2, "centre_eV": -3.46, "lower_mark_eV": -5.1, "upper_mark_eV": -1.3}, "Ge 4s": {"electrons_per_atom": 1.4, "centre_eV": -9.45, "lower_mark_eV": -10.1, "upper_mark_eV": -6.9}, "Ge 4p": {"electrons_per_atom": 3.3, "centre_eV": -3.5, "lower_mark_eV": -5.1, "upper_mark_eV": -1.6}}, "states_at_the_fermi_level_per_eV_per_atom": 1.3, "mean_states_per_eV_per_atom_in_ranges_from_the_fermi_level": {"−1.5 to 0 eV": 1.23, "−0.3 to 0 eV": 1.57, "0 to 0.3 eV": 0.8, "0 to 1.5 eV": 0.68}, "shares_at_the_fermi_level_percent": {"V 3d": 89, "Sn 5p": 2, "Ge 4p": 1, "the rest": 7}, "states_at_the_fermi_level_per_eV_per_atom_of_its_element": {"V 3d": 1.54, "Sn 5s": 0.016, "Sn 5p": 0.22, "Ge 4s": 0.018, "Ge 4p": 0.14}}, "structure": {"cell": {"a": 4.844}, "sites": [["V", "6f", 0.262, 0, 0.5], ["Sn", "1a", 0, 0, 0], ["Ge", "1b", 0.5, 0.5, 0.5]], "relaxed_in": "r²SCAN", "starting_structure": "a calculated one from the Open Quantum Materials Database"}, "ground_state": {"method": "r²SCAN", "program": "our DFT code", "energy_above_hull_meV_per_atom": 40, "magnetic_order": "ferrimagnetic"}, "notes_on_the_results": {"notes": ["Within 1.5 eV of the Fermi level the density of states, per eV and atom and averaged over about 0.1 eV, is highest (1.62) at −0.15 eV. It stays above half of that from −2.03 to +0.13 eV, which reaches beyond those 1.5 eV. Within 1.5 eV of the Fermi level it is lowest (0.35) at +0.40 eV.", "The remaining notes are on the crystal's structure and ground state.", "DFT often gives a metal weak moments that the real one lacks, so this one's may not be real.", "In its magnetic order, a distortion strains the crystal by up to 0.3% and shifts atoms by up to 0.02 Å, which is averaged out in the structure that is given."]}, "run_times": {"this_property": ["Our DFT code, r²SCAN single point with density of states (16 atoms, 200 k-points, 1,400-point k-mesh for the density of states, spin-polarised): 2.8 min on 16 vCPUs (AMD EPYC)."]}}